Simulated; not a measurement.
{"material": "amorphous SiO₂/largely crystalline HfO₂ with an oxide layer of 50% Li and 50% Sc", "family": "dipole layers between amorphous silica and largely crystalline hafnia", "design": {"dopant": "Sc", "codopant": "Li", "share": 50}, "added_cations_1e14_per_cm2": {"Li": 3.63, "Sc": 3.63}, "method": "Learned potentials made this structure. NEP89 quenched the two films, and PET-MAD relaxed them, and then, with every mass set to 25 u, melted the middle of the stack at 5000 K, held it at 3200 K for 4.5 ps, cooled it to 1400 K in 9 ps and then to 100 K, and relaxed it. r²SCAN at 500 eV (PAW, Γ point, dipole correction) then relaxed it for up to 12 steps, towards 0.12 eV/Å. Atoms tagged 0 stayed where the potentials put them, and those tagged 2 moved as one body. The undoped stacks' and crystalline oxides' values were calculated beforehand in the DFT code, with the same PAW files. A threshold shift is the vacuum step of a blank, which is the same stack with a layer of HfO₂, less this stack's.", "check_against_measurements": "This method missed its check: for six elements, differences between mean shifts were 0.32 V off, where 0.25 was allowed and predicting no change gives 0.44. That supports a large change's direction, and not its size. The other quantities are unchecked. No measured shift was compared for Li. Measured with Sc alone, in other stacks: −0.05 V for a whole film of its oxide, with fixed charge taken out (Adachi et al., ECS Transactions 11(4), 157, 2007).", "limits": "There is no silicon channel, gate metal or fixed charge, and the layer was put at the interface by hand. The potentials have no explicit long-range electrostatics. PET-MAD's energies favour large dipoles more than r²SCAN's do, so it probably exaggerates differences between layers. The slab's free faces can set its gap. The melt's height is fixed by an assumed volume for each oxide, which the added thickness mostly repeats.", "note": "This is one small glass. Its step scatters from glass to glass by 0.6 to 1.2 V, depending on the layer, so only the mean of many is a prediction. A state's shares are as the DFT code divides it among the atoms, and another division would give other shares.", "zero_of_the_shifts": "The blank only adds HfO₂ to HfO₂, which should shift nothing, yet its vacuum step lies 0.26 ± 0.05 V from that of the stack with no layer, for an unknown cause. So the zero of these shifts is unsure by about that much, and those from the blank were mostly more negative than the measured ones.", "threshold_shift_of_all_cells_V": {"mean": -0.654, "standard_error": 0.082, "cells": 128, "mean_from_the_stack_with_no_layer": -0.389}, "r2SCAN": {"vacuum_step_hafnia_less_silica_eV": -0.124, "slab_gap_eV": 4.069, "highest_filled_state_shares": {"Si": 0.0, "O": 0.95, "Hf": 0.05, "Li": 0.0, "Sc": 0.0}, "lowest_empty_state_shares": {"Si": 0.04, "O": 0.48, "Hf": 0.23, "Li": 0.02, "Sc": 0.24}, "threshold_shift_V": -0.838, "largest_force_left_eV_per_angstrom": 0.109, "dopants": {"Li": {"effective_coordination_number": 3.24, "oxygen_bond_angstrom": 1.982, "share_of_its_oxygens_on_Si": 0.14, "share_of_its_oxygens_on_Hf": 0.93}, "Sc": {"effective_coordination_number": 4.85, "oxygen_bond_angstrom": 2.066, "share_of_its_oxygens_on_Si": 0.22, "share_of_its_oxygens_on_Hf": 0.89}}, "Si_O_Si_bridges": 44, "oxygens_on_one_Si": 8, "O_O_bonds": 0}, "structure_from_the_learned_potentials": {"cell_angstrom": [10.5, 10.5, 28.0], "elements": "Si O Si O O Si Si O Si O O O O Si O Si O O O O Si O Si O O Si Si Si O O O O Si O O Si O O O Si O O O Si O Si O O O O O O O Si Si O O O O O O O Si Si Si O Si O O Si O O Hf Hf Hf Hf Hf O O O Hf Hf O Hf Hf O O O O O O Hf O O O O O O Hf Hf O Hf O O O O O O Hf O O O Hf O Hf O Hf Hf O O O O O Hf O Hf O O O O O Hf Hf O Hf Hf O O O O O O O O Li Sc O O O Li Sc O Li Sc O O Sc O Li O", "tags": "1111001010010000000001011110000101010010101000101011001100011111111100112221222221112211211212121111121211121212221211212212121212211221211121221111111111111111", "positions_angstrom": [[7.207, 4.788, 9.107], [7.554, 2.071, 13.585], [2.451, 2.056, 13.745], [1.869, 0.87, 14.7], [0.617, 8.298, 5.727], [5.634, 7.336, 8.407], [5.43, 3.984, 11.691], [6.863, 6.361, 8.857], [9.715, 0.225, 10.885], [8.092, 10.269, 7.803], [0.619, 5.64, 5.862], [4.861, 8.063, 9.643], [3.835, 1.949, 5.236], [0.667, 4.243, 6.692], [4.625, 6.351, 7.581], [8.202, 0.136, 6.208], [4.425, 3.103, 7.478], [7.179, 9.641, 5.396], [0.771, 4.534, 8.291], [8.822, 2.155, 8.437], [4.677, 1.736, 8.316], [6.171, 4.155, 10.223], [8.435, 2.931, 7.07], [2.378, 9.252, 9.814], [8.543, 6.61, 11.853], [2.955, 5.993, 11.415], [4.029, 1.29, 11.277], [1.352, 7.004, 6.322], [7.817, 1.752, 6.085], [5.42, 7.312, 5.235], [9.778, 3.491, 6.37], [10.2, 9.204, 10.399], [3.579, 0.453, 5.879], [5.967, 4.418, 13.17], [2.006, 3.444, 6.26], [3.755, 8.807, 10.559], [9.753, 10.49, 5.728], [1.272, 7.04, 7.956], [3.388, 7.597, 11.668], [5.799, 8.831, 5.801], [4.363, 10.153, 11.266], [2.869, 7.014, 5.774], [2.734, 1.465, 12.224], [7.788, 0.97, 8.851], [6.238, 1.427, 8.64], [0.658, 9.84, 6.224], [8.609, 4.71, 9.875], [2.009, 0.063, 5.67], [0.003, 6.382, 10.134], [0.725, 9.852, 7.833], [8.202, 0.538, 10.345], [5.447, 0.593, 14.515], [3.978, 0.544, 7.457], [3.627, 3.347, 6.082], [0.719, 4.648, 13.119], [0.51, 0.864, 10.069], [5.976, 8.555, 7.394], [4.214, 4.76, 5.483], [7.401, 4.099, 7.593], [1.885, 5.706, 12.6], [10.165, 4.463, 11.911], [3.856, 1.746, 9.726], [9.389, 5.573, 10.993], [1.098, 5.912, 9.076], [8.336, 0.675, 13.577], [4.123, 4.928, 11.561], [0.917, 9.862, 9.44], [3.791, 2.724, 14.306], [4.566, 9.791, 5.318], [4.319, 6.324, 5.978], [1.298, 3.22, 13.575], [2.476, 5.819, 9.902], [6.99, 4.368, 21.233], [9.577, 2.615, 22.332], [4.327, 9.617, 22.325], [5.762, 2.546, 14.603], [9.579, 9.614, 22.329], [8.43, 0.868, 22.757], [5.581, 6.116, 20.749], [2.859, 6.117, 20.944], [1.743, 4.368, 21.236], [5.558, 6.075, 18.664], [8.784, 2.655, 17.147], [2.995, 4.526, 17.197], [9.576, 6.114, 22.331], [5.621, 4.371, 22.708], [7.15, 7.414, 14.474], [1.896, 9.503, 16.96], [0.371, 7.87, 22.698], [4.384, 4.26, 18.572], [7.255, 4.253, 15.352], [1.744, 7.868, 21.228], [2.475, 2.65, 16.969], [8.429, 4.368, 22.76], [2.055, 7.89, 14.89], [0.37, 4.363, 22.706], [6.652, 6.268, 16.932], [9.579, 0.491, 12.475], [0.403, 7.01, 15.378], [2.927, 0.772, 17.375], [4.296, 1.036, 18.709], [6.992, 7.863, 21.23], [5.904, 2.392, 16.634], [2.856, 2.62, 20.948], [7.035, 1.047, 18.941], [9.086, 0.698, 15.03], [1.546, 5.973, 16.798], [0.332, 2.61, 20.75], [5.598, 2.514, 18.603], [8.111, 6.114, 20.938], [6.74, 7.729, 19.094], [5.578, 2.626, 20.748], [6.994, 0.868, 21.23], [2.856, 9.618, 20.936], [3.348, 8.072, 16.471], [5.62, 0.869, 22.697], [0.417, 9.572, 18.554], [6.017, 5.774, 14.977], [8.43, 7.861, 22.757], [1.535, 4.479, 18.965], [8.106, 2.619, 20.943], [3.18, 7.871, 22.755], [10.372, 0.456, 17.099], [4.327, 2.619, 22.334], [1.396, 7.855, 19.134], [1.741, 0.867, 21.23], [3.89, 6.832, 17.923], [3.18, 0.866, 22.756], [9.128, 5.83, 18.017], [0.329, 9.619, 20.744], [5.621, 7.868, 22.701], [6.01, 9.335, 15.066], [8.357, 0.686, 17.333], [3.18, 4.371, 22.765], [4.328, 6.118, 22.334], [0.485, 6.142, 18.595], [5.579, 9.613, 20.741], [1.628, 0.721, 19.006], [10.185, 7.906, 17.064], [6.835, 4.327, 19.013], [0.336, 6.113, 20.751], [4.458, 9.704, 16.68], [0.37, 0.863, 22.704], [8.103, 9.615, 20.948], [3.292, 7.758, 13.579], [7.934, 4.398, 17.293], [5.158, 2.354, 11.845], [4.683, 7.746, 14.912], [8.915, 9.568, 18.556], [5.535, 9.969, 18.861], [0.398, 10.215, 15.314], [7.319, 9.518, 16.54], [8.726, 2.888, 15.052], [8.113, 7.878, 17.64], [10.02, 8.504, 14.323], [4.311, 5.065, 15.752], [8.461, 8.023, 13.192], [7.452, 9.802, 13.421], [0.8, 2.605, 18.813], [10.454, 5.356, 14.361]]}, "structure_after_r2SCAN": {"cell_angstrom": [10.5, 10.5, 28.0], "elements": "Si O Si O O Si Si O Si O O O O Si O Si O O O O Si O Si O O Si Si Si O O O O Si O O Si O O O Si O O O Si O Si O O O O O O O Si Si O O O O O O O Si Si Si O Si O O Si O O Hf Hf Hf Hf Hf O O O Hf Hf O Hf Hf O O O O O O Hf O O O O O O Hf Hf O Hf O O O O O O Hf O O O Hf O Hf O Hf Hf O O O O O Hf O Hf O O O O O Hf Hf O Hf Hf O O O O O O O O Li Sc O O O Li Sc O Li Sc O O Sc O Li O", "tags": "1111001010010000000001011110000101010010101000101011001100011111111100112221222221112211211212121111121211121212221211212212121212211221211121221111111111111111", "positions_angstrom": [[7.252, 4.797, 9.088], [7.86, 2.024, 13.596], [2.669, 2.016, 13.706], [2.26, 0.796, 14.682], [0.617, 8.298, 5.727], [5.634, 7.336, 8.407], [5.543, 3.943, 11.615], [6.863, 6.361, 8.857], [9.802, 0.277, 10.813], [8.092, 10.269, 7.803], [0.619, 5.64, 5.862], [4.895, 8.053, 9.642], [3.835, 1.949, 5.236], [0.667, 4.243, 6.692], [4.625, 6.351, 7.581], [8.202, 0.136, 6.208], [4.425, 3.103, 7.478], [7.179, 9.641, 5.396], [0.771, 4.534, 8.291], [8.822, 2.155, 8.437], [4.677, 1.736, 8.316], [6.206, 4.107, 10.123], [8.435, 2.931, 7.07], [2.421, 9.234, 9.788], [8.571, 6.456, 11.852], [3.045, 5.948, 11.404], [4.124, 1.258, 11.24], [1.352, 7.004, 6.322], [7.817, 1.752, 6.085], [5.42, 7.312, 5.235], [9.778, 3.491, 6.37], [10.246, 9.226, 10.369], [3.579, 0.453, 5.879], [6.246, 4.351, 13.007], [2.006, 3.444, 6.26], [3.786, 8.788, 10.545], [9.753, 10.49, 5.728], [1.272, 7.04, 7.956], [3.431, 7.572, 11.64], [5.799, 8.831, 5.801], [4.444, 10.118, 11.223], [2.869, 7.014, 5.774], [2.839, 1.424, 12.171], [7.788, 0.97, 8.851], [6.238, 1.427, 8.64], [0.658, 9.84, 6.224], [8.666, 4.676, 9.83], [2.009, 0.063, 5.67], [0.066, 6.333, 10.172], [0.725, 9.852, 7.833], [8.262, 0.549, 10.331], [5.664, 0.564, 14.388], [3.978, 0.544, 7.457], [3.627, 3.347, 6.082], [0.834, 4.52, 13.093], [0.589, 0.882, 9.976], [5.976, 8.555, 7.394], [4.214, 4.76, 5.483], [7.401, 4.099, 7.593], [1.974, 5.603, 12.567], [10.267, 4.348, 11.884], [3.858, 1.728, 9.709], [9.461, 5.463, 10.996], [1.146, 5.898, 9.084], [8.652, 0.641, 13.537], [4.257, 4.931, 11.551], [0.97, 9.86, 9.419], [4.022, 2.741, 14.138], [4.566, 9.791, 5.318], [4.319, 6.324, 5.978], [1.439, 3.106, 13.549], [2.541, 5.787, 9.886], [7.623, 4.354, 21.009], [10.21, 2.6, 22.108], [4.96, 9.603, 22.101], [6.015, 2.529, 14.472], [10.212, 9.6, 22.105], [9.064, 0.854, 22.533], [6.214, 6.101, 20.525], [3.492, 6.102, 20.72], [2.376, 4.354, 21.012], [6.148, 6.043, 18.454], [9.206, 2.668, 16.849], [3.583, 4.524, 17.02], [10.21, 6.099, 22.107], [6.254, 4.356, 22.484], [7.504, 7.489, 14.361], [2.406, 9.521, 16.83], [1.004, 7.855, 22.474], [4.983, 4.227, 18.372], [7.745, 4.291, 15.117], [2.377, 7.854, 21.004], [3.024, 2.654, 16.842], [9.062, 4.354, 22.536], [2.363, 8.034, 14.733], [1.003, 4.349, 22.482], [7.185, 6.254, 16.712], [9.829, 0.579, 12.38], [0.774, 6.966, 15.155], [3.483, 0.756, 17.179], [4.875, 1.022, 18.499], [7.626, 7.848, 21.006], [6.333, 2.346, 16.424], [3.489, 2.605, 20.724], [7.627, 1.058, 18.741], [9.487, 0.531, 14.927], [2.138, 6.077, 16.559], [0.965, 2.596, 20.526], [6.179, 2.489, 18.402], [8.744, 6.099, 20.714], [7.345, 7.69, 18.875], [6.211, 2.611, 20.525], [7.627, 0.853, 21.006], [3.489, 9.604, 20.713], [3.705, 7.987, 16.335], [6.253, 0.855, 22.473], [0.948, 9.613, 18.372], [6.502, 5.747, 14.76], [9.063, 7.846, 22.533], [2.142, 4.477, 18.746], [8.739, 2.605, 20.719], [3.813, 7.857, 22.531], [10.903, 0.524, 16.956], [4.96, 2.605, 22.11], [1.942, 7.845, 18.863], [2.374, 0.853, 21.006], [4.44, 6.71, 17.685], [3.813, 0.852, 22.532], [9.827, 5.941, 17.552], [0.962, 9.604, 20.52], [6.254, 7.854, 22.477], [6.327, 9.327, 14.98], [8.894, 0.693, 17.105], [3.813, 4.356, 22.541], [4.962, 6.104, 22.11], [1.098, 6.109, 18.402], [6.212, 9.599, 20.518], [2.215, 0.721, 18.817], [10.672, 8.191, 16.604], [7.467, 4.348, 18.764], [0.969, 6.098, 20.527], [4.916, 9.582, 16.586], [1.003, 0.848, 22.48], [8.736, 9.6, 20.724], [3.651, 8.01, 13.473], [8.524, 4.478, 17.008], [5.29, 2.304, 11.744], [5.004, 7.716, 14.758], [9.448, 9.536, 18.338], [6.099, 9.94, 18.617], [0.849, 10.005, 15.234], [7.704, 9.563, 16.399], [9.079, 2.941, 14.844], [8.616, 7.95, 17.358], [10.405, 8.351, 13.963], [4.89, 4.884, 15.537], [8.75, 8.047, 12.989], [7.739, 9.815, 13.303], [1.49, 2.57, 18.565], [10.636, 5.22, 14.367]]}, "run_times": ["melt and quench of 2 cells with the learned potential PET-MAD, 64 runs (160 atoms): 2,253 to 5,041 s each on 4 vCPUs (AMD EPYC, Intel Xeon).", "r²SCAN relaxation, 128 runs (160 atoms): 98 to 742 s each on 16 vCPUs (AMD EPYC, Intel Xeon).", "HSE06 single point, 4 runs (160 atoms): 437 to 565 s each on 16 vCPUs (AMD EPYC)."]}